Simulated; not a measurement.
{"formula": "Hg5TeS4", "space_group": "P3m1", "property": "a calculation that gave no result", "of": {"calculation": "the study of a defect", "settings": {"put": "vacancy", "on": "Te", "light": true}}, "method": {"name": "the study of a defect, for the crystal as relaxed in r²SCAN+rVV10", "program": "dft"}, "caution": "The crystal's structure or ground state is in some doubt; see the notes after the results.", "structure": {"cell": {"a": 4.249, "c": 34.92}, "sites": [["Hg", "1a", 0, 0, 0], ["Hg", "1a", 0, 0, 0.1915], ["Hg", "1a", 0, 0, 0.3826], ["Hg", "1a", 0, 0, 0.5746], ["Hg", "1a", 0, 0, 0.7882], ["Hg", "1b", "1/3", "2/3", 0.0958], ["Hg", "1b", "1/3", "2/3", 0.2871], ["Hg", "1b", "1/3", "2/3", 0.4782], ["Hg", "1b", "1/3", "2/3", 0.6926], ["Hg", "1b", "1/3", "2/3", 0.9052], ["Te", "1a", 0, 0, 0.6558], ["Te", "1a", 0, 0, 0.8685], ["S", "1a", 0, 0, 0.0732], ["S", "1a", 0, 0, 0.2651], ["S", "1a", 0, 0, 0.4566], ["S", "1b", "1/3", "2/3", 0.1692], ["S", "1b", "1/3", "2/3", 0.3609], ["S", "1b", "1/3", "2/3", 0.5523], ["S", "1b", "1/3", "2/3", 0.7646], ["S", "1b", "1/3", "2/3", 0.9771]], "relaxed_in": "r²SCAN+rVV10", "starting_structure": "a calculated one from the Alexandria database"}, "ground_state": {"method": "r²SCAN+rVV10", "program": "dft", "energy_above_hull_meV_per_atom": 63, "magnetic_order": "none"}, "notes_on_the_results": {"notes": ["The crystal has no gap in HSE06, so its defects have no levels.", "The remaining notes are on the crystal's structure and ground state.", "The ground state's bands, in r²SCAN+rVV10, touch or overlap only slightly, and that functional can close a real gap."]}, "run_times": {"this_calculation": ["r²SCAN single point (20 atoms, 27 k-points): 25 s on 4 vCPUs (Intel Xeon 6975P-C).", "r²SCAN single point (20 atoms, 225 k-points): 20 s on 16 vCPUs (AMD EPYC).", "r²SCAN single point with band energies, 4 runs (20 atoms, 144 k-points): from 21 s (bands at 14 k-points) to 88 s (bands at 172 k-points) on 16 vCPUs (AMD EPYC), summing to 2.7 min.", "HSE06 single point with band energies (20 atoms, 49 k-points, bands at 3 k-points): 3.5 min on 32 vCPUs (AMD EPYC).", "Together these used 2.7 vCPU-hours."]}}